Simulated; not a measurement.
{"step": "Ta(CH3)3Cl2* + Al(CH3)3* → Al(CH3)3Cl* + Ta(CH3)3Cl*", "face": "Al₃Ta(110)", "about": "Part of a network of reactions for the thermal atomic layer deposition of Al3Ta on itself. The slab was cut from the crystal at rev-vdW-DF2's lattice (a = 3.846, c = 8.550 Å), and is 8.1 Å thick, with its lowest 57% of atoms held and Al outermost. In rev-vdW-DF2 it had the lowest surface energy of 23 endings of 9 low-index faces that aren't polar, each in its smallest cell, at chemical potentials midway between those of the film's equilibria with its two neighbouring solids. In rev-vdW-DF2's tests of this slab with Cl, CO and an adatom, a finer k-mesh than the energies' moved an energy of adsorption by up to 0.01 eV (0.7%), a wider cell (where the site was the same) by 0.01 eV (0.6%), and more held layers by 0.04 eV (2.3%), where the percentages are of those energies' mean size.", "method": "Plane-wave PAW DFT in our DFT code. rev-vdW-DF2 made the structures and vibrations, from starts that learned potentials proposed, and r²SCAN+rVV10, optB88-vdW and RPBE are single points on those structures. optB88-vdW is close kin to rev-vdW-DF2, so their agreement shows little, and RPBE has no dispersion, so it binds large fragments too weakly. A star marks what is adsorbed. Each fragment is alone in its cell on a clean face, where a film that grows is crowded and rough. Energies are electronic, with no zero-point energy unless they say so. The slab is Al88Ta24, with its lowest 64 atoms held, in a cell of 1.86 nm² by 27.5 Å, with a dipole correction. Its k-mesh is 2×2 shifted for structures and 3×3 shifted for energies, which are extrapolated from a Gaussian smearing of 0.2 eV. Each energy had a search for lower electronic states. rev-vdW-DF2's also tested for a magnet, and the other methods have spin only where it found one. Wavenumbers are with the slab held still, so by the reduced mass the stretch of a bond to one of its atoms is too low, by up to about half where that atom is much the lighter. Reactants and products are each at their lowest found, and apart, from runs that aren't among those timed here. For a metal complex that any cycle doses, a whole silane, H2, O2, O3 and N2O, that is only among the forms in which it lands from the gas. Atoms count as bonded within 1.22 times the sum of their covalent radii plus 0.1 Å, and hollows of different stacking aren't told apart.", "search": "The learned potential PET-MAD began 36 scans and 80 guesses with the bonds half made, and refined the lowest. Another learned potential climbed from 32 copies of the lowest tops. DFT tried 1 of the lowest paths, and a lower one may exist. Moves between sites and conformers are taken to be faster than the step. One calculator jumped between all these structures, which is the likely cause of any warning on its trajectory's energy.", "known_errors": ["Against 15 barriers of small molecules on Ru, Rh, Ir and NiAl, derived from measurements (three are those of functionals that match molecular beams, one of them RPBE), the mean absolute error was 0.41 eV (46% of the mean size) in rev-vdW-DF2, 0.50 (55%) in r²SCAN+rVV10, 0.35 (39%) in optB88-vdW and 0.16 (18%) in RPBE. On average rev-vdW-DF2 put the 7 from the gas 0.56 eV (77%) too low, the 5 splittings on the surface 0.29 eV (31%) too low and the 3 recombinations 0.28 eV (22%) too high. In rev-vdW-DF2, 29 differences between them of over 0.2 eV (0.87 on average) were 58% off, and 86% had the right sign. So rev-vdW-DF2 missed our pass mark (0.2 eV and 25%, with differences under 50% off and 85% right in sign). RPBE met it. Trends between faces are barely tested. No measured case had a halogen, a precursor or a large ligand, or was on Mo or a silicide.", "In all 26 whole reactions that were checked against tabulated enthalpies (of metal halides, carbonyls and RuO₄), all four methods put the way from the gaseous precursor to the film too far uphill, by a mean 1.6 to 1.9 eV a molecule (47% to 57% of the mean size). Their spread doesn't show this error, and how it's shared among the steps is unknown.", "A random 162 steps were searched again on PET-MAD alone, about three times as hard and from another seed. In rev-vdW-DF2 its top was over 0.1 eV lower (about 14% of a typical barrier) in 24, and that much higher in 11. Only 10 of the lower ones were converged saddles that lead to the products, and those were at most 0.5 eV lower.", "As a test of the program alone, VASP made r²SCAN+rVV10 single points on the same structures for 1099 steps of smaller fragments without spin. Its barriers differed from our DFT code's by a mean 0.004 eV (0.6% of their mean size), and by at most 0.03."], "outcome": "The top is a saddle that was converged on DFT's forces, with a negative curvature along its mode. DFT relaxations from its two sides gave the structures before and after it. Those could stop at 0.05 eV/Å, so either may be a shelf and no true minimum. It's the highest point of a path of several stages, not all of which DFT followed. The reactants are still whole on both sides of this saddle, so it only changes how they're bound. A further search went on from there towards the products, and its top lies 1.09 eV lower in rev-vdW-DF2, though that is no converged saddle.", "top_above_the_reactants_eV": {"rev-vdW-DF2": 0.36, "r²SCAN+rVV10": 0.38, "optB88-vdW": 0.34, "RPBE": 0.84, "range": "0.50 eV, 104% of their mean size (0.04 eV without RPBE)"}, "reaction_energy_eV": {"rev-vdW-DF2": -1.43, "r²SCAN+rVV10": -1.29, "optB88-vdW": -1.41, "RPBE": -0.89, "range": "0.54 eV, 43% of their mean size (0.14 eV without RPBE)", "signs": "agree"}, "rates": {"about": "By transition-state theory, at kT/h over the highest in free energy of the top and the two sides, with no tunnelling, diffusion or count of equivalent paths. Where two fragments meet, a constant is per site, and is to be multiplied by both coverages. The adsorbate's atoms vibrate harmonically on a rigid slab, with imaginary modes and those under 50 cm⁻¹ raised to that, which understates the entropy of what is loosely bound.", "°C": [200, 300, 400], "forward": {"rev-vdW-DF2_zero_point_change_to_the_top_eV": -0.02, "rev-vdW-DF2_prefactor_over_the_top_at_300_°C_per_s": "2.5e+11", "log10_rate_constant_per_s": {"rev-vdW-DF2": [7.8, 8.4, 8.8], "r²SCAN+rVV10": [7.5, 8.2, 8.7], "optB88-vdW": [7.9, 8.5, 8.9], "RPBE": [2.6, 4.1, 5.2], "range": [5.3, 4.4, 3.7], "range_without_RPBE": [0.4, 0.3, 0.2]}}, "backward": {"rev-vdW-DF2_zero_point_change_to_the_top_eV": -0.03, "rev-vdW-DF2_prefactor_over_the_top_at_300_°C_per_s": "5.3e+12", "log10_rate_constant_per_s": {"rev-vdW-DF2": [-6.0, -2.7, -0.4], "r²SCAN+rVV10": [-4.8, -1.7, 0.5], "optB88-vdW": [-5.7, -2.5, -0.2], "RPBE": [-5.5, -2.3, -0.1], "range": [1.2, 1.0, 0.9], "range_without_RPBE": [1.2, 1.0, 0.9]}}}, "in_rev-vdW-DF2": {"apart": {"Ta(CH3)3Cl2*": "Cl to 1 Al", "Al(CH3)3*": "Al to 2 Al and 1 Ta; C to 1 Al (×2)", "Al(CH3)3Cl*": "Cl to 1 Al", "Ta(CH3)3Cl*": "Ta to 4 Al and 1 Ta; C to 1 Al (×3); Cl to 1 Al"}, "along_the_path": {"before": {"eV_against_the_top_on_the_structures_mesh": -0.04, "parting_Ta1–Cl15_Å": 2.35, "forming_Cl15–Al16_Å": 5.29, "bonded": "Cl to 1 Al; Al to 2 Al and 1 Ta; C to 1 Al (×2)"}, "top": {"eV_against_the_top_on_the_structures_mesh": 0.0, "parting_Ta1–Cl15_Å": 2.36, "forming_Cl15–Al16_Å": 5.22, "bonded": "Cl to 1 Al; Al to 2 Al and 1 Ta; C to 1 Al (×2)"}, "after": {"eV_against_the_top_on_the_structures_mesh": -0.98, "parting_Ta1–Cl15_Å": 2.61, "forming_Cl15–Al16_Å": 4.93, "bonded": "Ta to 4 Al and 1 Ta; C to 1 Al (×3); Cl to 1 Al (×2); Al to 2 Al and 1 Ta"}}, "at_the_top": {"bonds_to_the_slab_Å": {"Cl14–Al(s)": [2.46], "Al16–Al(s)": [2.62, 2.62], "Al16–Ta(s)": [2.87], "C21–Al(s)": [2.2], "C25–Al(s)": [2.21]}, "own_bonds_Å": {"Ta1–C2": 2.15, "Ta1–C6": 2.2, "Ta1–H7": 2.18, "Ta1–C10": 2.14, "Ta1–Cl14": 2.5, "Ta1–Cl15": 2.36, "Al16–C17": 1.98, "Al16–C21": 2.22, "Al16–C25": 2.22}, "bader_charge_e": -1.51, "bader_charges_e": {"Ta1": 2.12, "C2": -0.46, "C6": -0.54, "C10": -0.47, "Cl14": -0.75, "Cl15": -0.64, "Al16": 1.52, "C17": -0.7, "C21": -0.87, "C25": -0.87}, "work_function_eV": {"clean": 4.01, "with_it": 3.74}, "d_band_centre_of_the_bonded_atoms_when_clean_eV": 0.47, "moment_of_the_cell_μB": 0.49, "largest_move_of_a_slab_atom_Å": 0.14, "wavenumbers_cm-1": "81i 29i 26 32 47 58 69 76 89 103 106 113 121 130 145 150 158 168 170 196 198 204 222 232 250 252 283 298 300 317 374 383 415 461 506 516 535 556 567 573 591 610 616 622 660 669 671 673 1143 1153 1180 1189 1210 1213 1294 1331 1360 1371 1373 1374 1385 1387 1392 1397 1399 1411 2650 2853 2905 2909 2911 2912 2918 2960 2963 2970 2971 2979 2983 2988 2991 2995 3002 3020", "structure_Å": "Ta1 0.00 0.00 3.16; C2 0.29 0.03 5.29; H3 1.27 0.44 5.57; H4 0.23 -1.00 5.66; H5 -0.49 0.62 5.79; C6 0.41 2.08 2.59; H7 0.54 2.04 3.72; H8 -0.36 2.84 2.42; H9 1.38 2.45 2.21; C10 -2.04 0.65 3.06; H11 -2.56 0.48 2.10; H12 -2.51 -0.03 3.80; H13 -2.24 1.69 3.38; Cl14 2.41 -0.21 2.53; Cl15 -0.44 -2.30 2.91; Al16 -5.41 -3.17 1.60; C17 -4.57 -2.16 3.08; H18 -3.47 -2.24 3.03; H19 -4.82 -1.09 3.03; H20 -4.88 -2.53 4.07; C21 -5.03 -5.24 2.30; H22 -5.49 -6.24 2.25; H23 -5.46 -4.81 3.22; H24 -3.96 -5.38 2.48; C25 -7.52 -3.23 2.29; H26 -8.36 -3.94 2.28; H27 -7.94 -2.22 2.41; H28 -7.00 -3.47 3.23; Al(s) 2.11 -0.21 0.09; Ta(s) -5.08 -2.74 -1.22; Al(s) -5.28 -5.32 0.11; Al(s) -7.53 -3.55 0.10"}}, "notes": ["Ta(CH3)3Cl2* is taken as it lands from the gas, with no full bond from its Ta to the slab. A form with one may be much lower, and may be the one in which it lands on another face.", "Whatever has over nine atoms other than H is in a wider cell than the rest. Each energy is taken against its own cell's clean slab."], "run_times": ["a search for a fragment's poses with the learned potential PET-MAD (127 atoms): 844 s on 16 vCPUs (AMD EPYC).", "a search for a step's saddles with the learned potential PET-MAD, 2 runs (140 atoms): 6,685 to 8,820 s each on 16 vCPUs (AMD EPYC, Intel Xeon).", "rev-vdW-DF2 search for a saddle and its ends in our DFT code, with the learned potential PET-MAD choosing the steps, 2 runs (140 atoms): 2,874 to 2,974 s each on 16 vCPUs (AMD EPYC, Intel Xeon).", "rev-vdW-DF2 relaxation of a slab in our DFT code (112 atoms): 74 s on 16 vCPUs (AMD EPYC).", "rev-vdW-DF2 single point on a slab in our DFT code, with a search for lower electronic states, 2 runs (112 atoms): 42 to 577 s each on 16 vCPUs (AMD EPYC).", "r²SCAN+rVV10 single point on a slab in our DFT code, with a search for lower electronic states (112 atoms): 257 s on 16 vCPUs (AMD EPYC).", "optB88-vdW single point on a slab in our DFT code, with a search for lower electronic states (112 atoms): 103 s on 16 vCPUs (AMD EPYC).", "RPBE single point on a slab in our DFT code, with a search for lower electronic states (112 atoms): 89 s on 16 vCPUs (Intel Xeon).", "searches for saddles and their ends with a learned potential, and not DFT (140 atoms): 35 s on one shared H100.", "rev-vdW-DF2 single point on a slab in our DFT code, with a search for lower electronic states (140 atoms): 765 s on 32 vCPUs (Intel Xeon).", "r²SCAN+rVV10 single point on a slab in our DFT code, with a search for lower electronic states (140 atoms): 536 s on 32 vCPUs (Intel Xeon).", "optB88-vdW single point on a slab in our DFT code, with a search for lower electronic states (140 atoms): 479 s on 32 vCPUs (Intel Xeon).", "RPBE single point on a slab in our DFT code, with a search for lower electronic states (140 atoms): 540 s on 32 vCPUs (Intel Xeon).", "rev-vdW-DF2 force constants of an adsorbate by finite differences in our DFT code, 5 runs (140 atoms): 1,378 to 3,333 s each on 16 vCPUs (AMD EPYC, Intel Xeon)."]}